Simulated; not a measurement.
{"formula": "Ag2PtF6", "space_group": "P4_2/mnm", "property": "band gap", "method": {"name": "HSE06, without phonons or spin–orbit coupling, but for the values that name the coupling", "program": "dft", "known_error": "We have no test on such crystals, and in our tests on nine compounds of Pd, Pt or Ir without moments, none an oxide, fluoride or chloride, HSE06 missed the measured gap by 0.3 eV on average, either way."}, "notes": ["If this gap lies between the filled and the empty d levels of Pt, excitations within that shell can absorb light far below it.", "HSE06's band edges were sought on its k-mesh, at points where the ground state's bands lie at or near their edges, and where its own levels pointed to a narrower gap. So a place that symmetry doesn't fix is usually taken from those bands, and is only rough.", "The change that spin–orbit coupling makes to the gap is from HSE06 made self-consistent with it.", "Coordinates of k are in the reciprocal axes of the conventional cell."], "structure": {"cell": {"a": 5.173, "c": 10.523}, "sites": [["Ag", "4e", 0, 0, 0.3376], ["Pt", "2a", 0, 0, 0], ["F", "4f", 0.2675, 0.2675, 0], ["F", "8j", 0.3214, 0.3214, 0.3614]], "relaxed_in": "r²SCAN", "starting_structure": "a calculated one from the Open Quantum Materials Database"}, "values": {"band_gap_eV": 3.32, "gap_type": "indirect", "valence_top_at": "near k = (0.31, 0, 0)", "conduction_bottom_at": "A", "least_direct_gap_eV": 3.44, "least_direct_gap_at": "A", "band_gap_with_spin_orbit_eV": 3.35, "least_direct_gap_with_spin_orbit_eV": 3.45}, "ground_state": {"method": "r²SCAN", "program": "dft", "energy_above_hull_meV_per_atom": 0, "band_gap_eV": 1.94, "band_gap_with_spin_orbit_eV": 1.95, "magnetic_order": "none"}, "run_times": {"this_property": ["HSE06 single point with band energies, 2 runs (18 atoms): 13 s (16 k-points, bands at 2 k-points) and 34 s (75 k-points, bands at 6 k-points) on 16 vCPUs (AMD EPYC).", "HSE06+SOC single point with band energies (18 atoms, 16 k-points, bands at 2 k-points): 61 s on 32 vCPUs (AMD EPYC).", "Together these used 45 vCPU-minutes."]}}